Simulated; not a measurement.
{"formula": "Ca2Ir7Al12", "space_group": "P-6", "property": "optical response and colour of a metal", "method": {"name": "r²SCAN", "program": "dft", "known_error": "In our tests on 21 metals, its reflectance near 633 nm missed the measured one by 4 percentage points in the median, but by 19 to 28 in copper, TiN and AuAl₂, and in an earlier test by 38 in VN."}, "notes": ["The spectrum is that of independent particles, without local fields or spin–orbit coupling. The free electrons' damping isn't calculated, but taken as 0.1 eV. The transitions between bands are smeared by 0.1 eV, and their lifetimes, which would smooth peaks and dips, are left out.", "A reflectance is a flat surface's at normal incidence, and the colour is that of its mirror reflection in daylight. They and ε are means over polarisations. The film is free-standing and has that mean ε, and the sunlight is AM1.5G. The sphere is far smaller than the wavelength, and a value for a range is a mean over photon energy.", "The lowest plasmon is taken as the first energy at which ε₁ rises through zero with an ε₂ under 2, or under 5 if that zero is sharp. The strongest peak of energy loss can lie far higher. Over 8 eV ε₁ often grazes zero, so the plasmon can be many eV wide, and another zero could have counted. Its energy hasn't been tested against measurement."], "values": {"unscreened_plasma_energy_of_free_electrons_eV": 3.08, "least_unscreened_plasma_energy_over_polarisations_eV": 1.91, "polarisation_of_plasmon_and_onset": "along c", "lowest_plasmon_eV": 18.52, "interband_onset_eV": null, "reflectance_percent": {"450 nm": 42, "550 nm": 49, "633 nm": 52, "650 nm": 52}, "permittivity_at_633_nm": {"ε1": -0.33, "ε2": 15}, "interband_ε2": {"0.5 eV": 60, "0.75 eV": 34, "1 eV": 31, "1.25 eV": 31, "1.5 eV": 22, "2 eV": 15, "3 eV": 11, "5 eV": 8.5}, "plasmonic_quality_−ε1/ε2_at_633_nm": 0.02, "colour_CIELAB": {"L*": 75, "a*": 0, "b*": 7, "C*": 7}, "sunlight_absorbed_by_an_opaque_piece_percent": 45, "daylight_through_a_10_nm_film_percent": 31, "width_of_hyperbolic_range_eV": 0.0, "absorption_of_a_small_sphere_in_water_um2_per_um3": {"400 to 700 nm": 18, "700 to 1350 nm": 5.6}, "mean_interband_ε2_from_800_to_2500_nm": 34}, "structure": {"cell": {"a": 9.834, "c": 4.079}, "sites": [["Ca", "1a", 0, 0, 0], ["Ca", "1d", "1/3", "2/3", 0.5], ["Ir", "1e", "2/3", "1/3", 0], ["Ir", "3j", 0.0181, 0.4621, 0], ["Ir", "3k", 0.263, 0.2584, 0.5], ["Al", "3j", 0.1645, 0.7664, 0], ["Al", "3j", 0.3794, 0.21, 0], ["Al", "3k", 0.0136, 0.2772, 0.5], ["Al", "3k", 0.5553, 0.4148, 0.5]], "relaxed_in": "r²SCAN", "starting_structure": "a calculated one from the Alexandria database"}, "ground_state": {"method": "r²SCAN", "program": "dft", "energy_above_hull_meV_per_atom": 56, "magnetic_order": "none"}, "notes_on_the_results": {"notes": ["The free electrons' plasma energy is 3.08 eV (1.9 across c and 4.6 along c). The plasmon is given for light polarised along c, where the crystal conducts best. That polarisation's ε₁ first rises through zero at 0.93 eV, but with an ε₂ of 32 that is too damped to count as a plasmon. The lowest zero that is sharp, or has little loss, is the plasmon at 18.52 eV.", "For light polarised along c, the ε₂ of the transitions between bands is already over 1 at 0.3 eV, the lowest energy that is looked at, so no onset is given. A clear window, in which it stays under 1 just above the plasmon, is looked for only where the plasmon lies under 5 eV.", "At 633 nm, by axis, ε is 3.9 + 15i across c and −8.7 + 15i along c. Depending on the polarisation, it reflects 46% across c and 63% along c, a contrast of 17 points.", "The absorption of a small sphere of it in water has no strong, clear peak between 0.5 and 5 eV, but rises to 53 μm² per μm³ by 5 eV. The sphere's plasmon needs ε₁ near −3.5 and a small ε₂.", "From 1.43 eV to 2.77 eV, ε₁ is negative for one polarisation and positive for another, and that is the widest of several such stretches. But to count as hyperbolic it has to be larger in size than ε₂ in both, and no such range is 0.05 eV wide. Within that stretch it comes nearest at 2.08 eV, where ε is 4.1 + 15i across c and −7.3 + 13i along c."]}, "run_times": {"this_property": ["r²SCAN single point with independent-particle optics (21 atoms, 275 k-points, 237 bands, k·p interpolation between the k-points): 69 s on 16 vCPUs (AMD EPYC)."]}}